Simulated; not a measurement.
{"formula": "NiCo2Se6", "space_group": "C2/m", "property": "band gap", "method": {"name": "HSE06, without phonons or spin–orbit coupling", "program": "dft", "known_error": "In our tests HSE06 closed several narrow gaps, of up to 0.3 eV, and an optical one of 0.75 eV. A zero can also be false where the real crystal has a lower symmetry."}, "notes": ["The calculation keeps the crystal's symmetry, so it could miss a gap that needs orbitals or charges to order, or atoms to pair."], "structure": {"cell": {"a": 10.471, "b": 3.603, "c": 10.296, "beta": 118.76}, "sites": [["Ni", "2a", 0, 0, 0], ["Co", "4i", 0.335, 0, 0.6667], ["Se", "4i", 0.1097, 0, 0.4476], ["Se", "4i", 0.2232, 0, 0.2233], ["Se", "4i", 0.4409, 0, 0.1126]], "relaxed_in": "r²SCAN+rVV10", "starting_structure": "a calculated one from the Alexandria database"}, "values": {"band_gap_eV": 0.0}, "ground_state": {"method": "r²SCAN+rVV10", "program": "dft", "energy_above_hull_meV_per_atom": 58, "band_gap_eV": 0.0, "magnetic_order": "none"}, "run_times": {"this_property": ["HSE06 single point with band energies (9 atoms, 135 k-points, bands at 11 k-points): 47 s on 16 vCPUs (AMD EPYC).", "HSE06 single point (9 atoms, 135 k-points): 35 s on 16 vCPUs (AMD EPYC).", "Together these used 22 vCPU-minutes."]}}